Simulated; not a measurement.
{"formula": "Sc3InS6", "space_group": "R3", "property": "point defect", "of": {"defect": "F on S's site", "site": ["S", "9b", 0.0015, 0.69, 0.5972]}, "method": {"name": "r²SCAN supercell at one k-point, searched from several starting structures in PBEsol, corrected for its size, and set against HSE06's band edges", "program": "VASP 6.6.1, with our DFT code for the band edges and the permittivity, and pydefect 0.10.1 for the correction"}, "notes": ["The remaining notes are on the crystal's structure and ground state.", "The gap in r²SCAN is typically 20 to 30% too narrow, by our tests."], "caution": "Some of these results are doubtful; see the notes after them.", "structure": {"cell": {"a": 6.495, "c": 17.626}, "sites": [["Sc", "3a", 0, 0, 0], ["Sc", "3a", 0, 0, 0.1958], ["Sc", "3a", 0, 0, 0.5049], ["In", "3a", 0, 0, 0.7017], ["S", "9b", 0.0015, 0.69, 0.5972], ["S", "9b", 0.0107, 0.3102, 0.0975]], "relaxed_in": "r²SCAN", "starting_structure": "a calculated one from the Alexandria database"}, "values": {"host_band_gap_eV": 2.4, "stable_charges": [1], "further_charges_may_be_stable": true, "transition_levels": [], "formation_energy_with_fermi_level_at_valence_band_top_eV": {"+1": -0.79}, "formation_energy_with_fermi_level_in_mid_gap_eV": 0.41, "growth_for_these_energies": {"favours_the_defect": "most", "chemical_potentials_from_elements_at_0_K_eV": {"F": -4.36, "S": -1.03}, "in_equilibrium_with": ["the phases into which the crystal would decompose, in its place", "solid In₂S₃ from the Materials Project", "solid Sc₂S₃ from the Materials Project", "solid ScF₃ from the Materials Project", "solid InS from the Materials Project"]}}, "ground_state": {"method": "r²SCAN", "program": "our DFT code", "energy_above_hull_meV_per_atom": 45, "magnetic_order": "none"}, "notes_on_the_results": {"notes": ["Charges from +1 to −1 were calculated, in a supercell of 50 atoms whose images lie 9.5 Å apart. There, at one mean-value k-point, away from Γ, VASP relaxed 13 defect structures with PBEsol, and then, with r²SCAN, the best at each charge that the defect held. A relaxation stops, often at its first step in the second functional, once it is predicted to gain under 4 meV more in the first or 8 meV in the second, and that gain is counted. One that runs out of steps may have up to 50 meV left. The size correction (after Kumagai and Oba) uses a static permittivity of 20 to 23 by axis. Of two sites it is on the one that is lowest at a charge of +1, by 0.07 eV in PBEsol. Its other charges were started only there, and on another site its levels may differ.", "Aligned by the mean electrostatic potential, HSE06's valence-band top lies 0.33 eV below r²SCAN's, and its conduction-band bottom 0.28 eV above r²SCAN's, whose gap is 1.80 eV with the supercell's settings. Unless it is said below, a deep level stays put while those edges move, so its depth changes by that edge's shift.", "At a charge of +1, it has 2 Sc at 2.11 Å, where S had 3 Sc at 2.55 to 2.59 Å and 1 In at 2.73 Å (of which 1 Sc is now 3.25 Å away and 1 In is now 3.52 Å away), and lies 0.5 Å off the site. At a charge of −1, it has 2 Sc at 2.06 to 2.13 Å, where S had 3 Sc at 2.55 to 2.59 Å and 1 In at 2.73 Å (of which 1 Sc is now 3.35 Å away and 1 In is now 3.11 Å away), and lies 0.7 Å off the site.", "These energies put the crystal 45 meV per atom above its competing phases of other formulas, so it is taken as level with them, which narrows the chemical potentials' range or fixes them.", "At a charge of −1 the extra electrons spread widely from each of the search's usual starting structures that settled in PBEsol, whose conduction band lies too low. So four distorted starting structures were relaxed again at a k-point where that band lies 0.23 eV higher. The lowest structure that kept those electrons localised was relaxed in r²SCAN at the usual k-point, and kept them there too.", "The energy at a charge of −1 turns on whether one of its orbitals shifts with a band edge from r²SCAN to HSE06, so neither that nor its levels are settled. Whether a charge more negative than +1 is stable isn't known, since that turns on an energy that this method can't give.", "These numbers aren't settled, and are only for information. With the Fermi level at the valence-band top, the formation energy came out at 3.75 eV at a charge of −1. Counted from the valence-band top, the runs put the level (+1/−1) at 2.27 eV.", "F₂ is taken as no richer than at 1000 K and 1 bar, and all else is at 0 K. With the Fermi level less than 0.79 eV above the valence-band top its energy is below zero, so it would form until it had pushed the Fermi level back.", "Only the nearest neighbours are listed, so longer bonds may be left out. HSE06 often makes so wide a gap too narrow, by a few tenths of an eV or, in the widest, by over 2 eV, so levels may lie further from one edge or both than is given, and one just inside the true gap may be missed. The edges' error also passes into the formation energies of charged states, and of those with a shallow or localised carrier."], "on_the_method": {"known_error": "Twenty donors' levels were 0.15 eV from measured ones on average, but the seven deeper than 0.1 eV were 0.4 off and the worst 1.4; formation energies were 0.5 eV off for Schottky and Frenkel pairs, nearly all in halides, and a like calculation of neutral oxygen vacancies was 0.8 eV off."}}, "run_times": {"this_property": ["Our DFT code, r²SCAN single point (10 atoms, 50 k-points): 7 s on 4 vCPUs (Intel Xeon 6975P-C).", "Our DFT code, HSE06 single point with band energies (10 atoms, 50 k-points, bands at 2 k-points): 57 s on 16 vCPUs (AMD EPYC).", "Our DFT code, r²SCAN single point with band energies (10 atoms, 98 k-points, bands at 4 k-points): 12 s on 4 vCPUs (Intel Xeon Platinum 8259CL).", "Our DFT code, r²SCAN DFPT Γ-point phonons, permittivity and Born charges with their ground state (10 atoms, 81 k-points, further k-points of its own for the field's response): 5 s on one H100 GPU.", "pydefect, finite-size charge corrections, 12 runs: 2 to 3 s each on 4 vCPUs (AMD EPYC), summing to 27 s.", "Its runs, timed or not, include those on the perfect crystal, and any on an element, but not those behind its hull of competing phases."]}}